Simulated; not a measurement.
{"title": "Diffusion of Na through V₂AlC, by Al vacancies", "series": ["Guests in V₂AlC, on the Al site", "Na in conducting carbides, on a metal's site"], "method": "Plane-wave PAW DFT in our DFT code, in a neutral periodic cell of the ideal crystal, of fixed size, at 0 K, with no zero-point energy or spin–orbit coupling. The learned potential PET-OMat-S 1.0 proposed starting structures, and gives none of the values. r²SCAN relaxed them with quicker settings: a 2×2×2 k-mesh, a smearing of 0.2 eV, coarser grids, larger cores for a host's late metals, and plane waves that fade out around 390 eV. r²SCAN's energies are single points at those structures, on a 6×6×5 mesh (interpolated from a coarser one) with that cutoff at 390 eV and a search for lower electronic and magnetic states, and are extrapolated from a smearing of 0.1 eV to none. PBEsol, RPBE and optB86b-vdW gave single points on the coarse mesh, with spin only where r²SCAN has moments and with those structures stretched to each one's own lattice, and take r²SCAN's correction for the mesh.", "search": "The potential found 9 forms and tried 32 paths between them. r²SCAN then made 9 relaxations, screened the saddles that could matter by single points, and made 5 climbing-image elastic bands, from bent starts. No saddle's vibrations were calculated. The search allows one vacancy, within 5.7 Å of the guest, and at most one host atom on a wrong site, so it leaves out clusters of vacancies. This is diffusion through the perfect lattice, while in a real film grain boundaries are often much faster.", "definitions": "The migration barrier is the highest saddle of the lowest path found on which the guest can travel without end, over the defect's lowest form. The pair has to travel as a whole, so the vacancy must also get round the guest, or leave it and come back. A binding energy is positive where the two attract. The activation energies are the highest saddle over the lone guest on its site, with and without the cost of making the vacancy, and hold at low temperature while few guests are paired. But where a vacancy costs less than the binding energy, most guests on these sites are paired in equilibrium, so the one with equilibrium vacancies counts from the pair, and equals the migration barrier. Clusters aren't allowed for. A guest that prefers another sort of site has to pay that difference too. A removed host atom joins its own pure element (body-centred cubic V; face-centred cubic Al; diamond), so energies for different sites aren't for one equilibrium. A relaxation volume is by how much the defect would swell the crystal at a fixed shape (which the bulk modulus also assumes), and directions are on the conventional cell's three axes.", "known_errors": "Against measurements, the main method's activation energies with equilibrium vacancies, taken at a pure element's chemical potential or midway between the two and not at these records' narrower limits, were 51% off on average (2.25 eV, and at worst 101% too high, for Mo in MoSi₂) for 10 cases in TiC, ZrC, NbC, NiAl, MoSi₂, TiSi₂, CoSi₂ and TiN, and 9 were too high. That misses our mark for the values. The other functionals erred alike. The cell's size and the search's limits explain a part. The rest, which wasn't tested, is probably that real samples are off stoichiometry, and diffuse by clusters of defects or along boundaries. So diffusion in a real film may be many decades faster. The barrier wasn't checked apart from the other terms. In tests, a final mesh 1.6 times as dense moved 9 barriers by 0.01 eV on average (0.4% of their size, and 0.03 eV at most), and 21 vacancies' formation energies by 0.03 eV on average (1.4% of their size, and 0.13 eV at most). Cells of twice the size moved 14 barriers by 0.09 eV on average (3.0% of their size, and 0.39 eV at most), and 12 vacancies' formation energies by 0.07 eV on average (2.3% of their size, and 0.29 eV at most). VASP in our DFT code's place moved 7 barriers by 0.01 eV on average (0.3% of their size, and 0.02 eV at most), and 4 vacancies' formation energies by 0.01 eV on average (0.3% of their size, and 0.02 eV at most). The search can miss a lower path or form. Of 53 routes that a test searched again, twice as hard and with other potentials, 4 ended with a saddle or a resting form over 0.1 eV lower, and 2 with one that much higher, by up to 23% of the barrier. Binding energies are less sure in proportion. The denser mesh moved 7 of them by 0.03 eV on average (9% of their size, and 0.06 eV at most), and the larger cells moved 10 by 0.04 eV (10%, and 0.14 eV at most).", "host": {"name": "V₂AlC", "structure": "layered MAX phase", "space_group": "P6_3/mmc (194)", "r²SCAN lattice constants, Å": [2.886, 2.886, 13.119], "r²SCAN bulk modulus, GPa": 185, "supercell": "128 sites, at least 11.54 Å from their images", "formation energy, eV per atom": {"r²SCAN": -0.62, "PBEsol": -0.58, "RPBE": -0.56, "optB86b-vdW": -0.57}}, "values": {"migration barrier, eV": {"r²SCAN": 0.84, "PBEsol": 0.8, "RPBE": 0.74, "optB86b-vdW": 0.79}, "vacancy's formation energy, eV": {"against pure Al": {"r²SCAN": 2.98, "PBEsol": 2.94, "RPBE": 2.66, "optB86b-vdW": 2.86}}, "activation energy with equilibrium vacancies, eV": {"against pure Al": {"r²SCAN": 3.9, "PBEsol": 3.81, "RPBE": 3.46, "optB86b-vdW": 3.72}}, "binding energy of the lowest pair, eV": {"r²SCAN": -0.08, "PBEsol": -0.07, "RPBE": -0.06, "optB86b-vdW": -0.07}, "activation energy at a fixed concentration of vacancies, eV": {"r²SCAN": 0.92, "PBEsol": 0.86, "RPBE": 0.8, "optB86b-vdW": 0.85}, "r²SCAN binding energy of a pair 5.0 Å apart, eV": -0.08, "the path's highest hop that moves the guest": {"in which": "the guest moves 2.5 Å", "its top over the lowest pair, eV": {"r²SCAN": 0.45, "PBEsol": 0.45, "RPBE": 0.42, "optB86b-vdW": 0.48}}, "directions": "That barrier is for travel within the (0 0 1) plane or any equivalent. No way in all three dimensions was established. A vacancy that goes further than 5.7 Å from the guest wasn't tried, and might open more directions at that barrier.", "agreement": "r²SCAN, PBEsol, RPBE and optB86b-vdW put the migration barrier from 0.74 to 0.84 eV, a spread of 12% of r²SCAN's value."}, "rates": {"about": "Each is log₁₀ of a rate in s⁻¹, as ν exp(−E/kT) with that functional's energy. ν is 4.4 THz, the frequency in a sine-shaped well of the limiting hop's r²SCAN height, length and mass. That leaves out the entropy and the number of equivalent hops, which can add two or more decades, and an error of 0.1 eV is 0.75 decades at 400 °C.", "one pair's passages over the highest saddle": {"100 °C": {"r²SCAN": 1.2, "PBEsol": 1.9, "RPBE": 2.6, "optB86b-vdW": 2.0}, "400 °C": {"r²SCAN": 6.3, "PBEsol": 6.7, "RPBE": 7.1, "optB86b-vdW": 6.7}, "800 °C": {"r²SCAN": 8.7, "PBEsol": 8.9, "RPBE": 9.2, "optB86b-vdW": 8.9}}}, "the lowest form, in r²SCAN": {"form": "The guest is on a site of Al, 0.02 Å from its centre. Empty site: Al (5.0 Å from the guest).", "guest's nearest atoms' distances, Å": {"V": [2.77, 2.77, 2.79, 2.79, 2.79, 2.79], "Al": [2.89, 2.89, 2.92, 2.92, 2.92, 2.92]}, "guest's moment, μB": 0.0, "relaxation volume, Å³": 5.9, "atoms around the guest (x y z from it, Å)": "V 1.46 0.84 2.20; V 1.46 0.84 -2.20; V -0.02 -1.71 -2.20; V -0.02 -1.71 2.20; V -1.49 0.84 -2.20; V -1.49 0.84 2.20; Al 1.41 -2.52 0.00; Al -1.48 2.48 0.00; Al -1.45 -2.53 0.00; Al -2.92 0.01 0.00; Al 1.52 2.50 0.00; Al 2.92 0.07 0.00"}, "the highest saddle, in r²SCAN": {"on a hop in which": "an atom of Al moves 2.77 Å", "that atom's nearest atoms' distances, Å": {"Al": [2.49, 2.71], "V": [2.52, 2.53, 2.89, 2.9, 2.93, 2.93]}, "guest's nearest atoms' distances, Å": {"V": [2.71, 2.71, 2.8, 2.8, 2.9, 2.9], "Al": [2.83, 2.86, 2.97, 2.99, 3.01]}, "guest's moment, μB": 0.0, "relaxation volume, Å³": 8.1, "atoms around the guest (x y z from it, Å)": "V 1.26 0.86 -2.24; V 1.26 0.86 2.24; V -0.23 -1.70 -2.21; V -0.23 -1.70 2.21; Al 1.30 -2.52 0.00; Al 1.26 2.57 0.00; V -1.68 0.86 -2.20; V -1.68 0.86 2.20; Al -1.63 -2.49 0.00; Al -1.65 2.49 0.00; Al -3.01 0.02 0.00"}, "path": {"about": "Energies here are r²SCAN's with the quicker settings, over form A, which is the lowest with the final ones. These hops can be repeated without end, and each round advances the guest by 2.5 Å along [1 -1 0] on average.", "forms": {"A": {"energy, eV": 0.0, "form": "The guest is on a site of Al, 0.02 Å from its centre. Empty site: Al (5.0 Å from the guest)."}, "B": {"energy, eV": 0.04, "form": "The guest is on a site of Al, 0.2 Å from its centre. Empty site: Al (2.7 Å from the guest)."}, "C": {"energy, eV": 0.02, "form": "The guest is on a site of Al, 0.02 Å from its centre. Empty site: Al (5.0 Å from the guest)."}}, "hops": [{"from": "A", "to": "B", "in which": "an atom of Al moves 2.72 Å", "top, eV": 0.73}, {"from": "B", "to": "C", "in which": "an atom of Al moves 2.77 Å", "top, eV": 0.85}, {"from": "C", "to": "B", "in which": "an atom of Al moves 2.77 Å", "top, eV": 0.85}, {"from": "B", "to": "B", "in which": "the guest moves 2.5 Å", "top, eV": 0.46}, {"from": "B", "to": "A", "in which": "an atom of Al moves 2.72 Å", "top, eV": 0.73}]}, "run_times": ["r²SCAN relaxation of the perfect supercell, in our DFT code (128 atoms): 65 s on 16 vCPUs (AMD EPYC).", "r²SCAN single points at the full cutoff, on the fine mesh with a search for lower electronic states, and on the coarse mesh, in our DFT code, 2 runs (127 to 128 atoms): 809 to 1,558 s each on 16 vCPUs (AMD EPYC).", "single points in PBEsol, RPBE, optB86b-vdW, in our DFT code, 2 runs (127 to 128 atoms): 161 to 207 s each on 8 vCPUs (AMD EPYC).", "relaxations of a reference crystal or molecule in each functional, in our DFT code, 10 runs (1 to 8 atoms): 4 to 51 s each on 8 vCPUs (AMD EPYC, Intel Xeon).", "a search for forms and paths with the learned potential PET-OMat-S 1.0, which only proposes structures (127 atoms): 339 s on 8 vCPUs (AMD EPYC).", "a stretch of the search for the lowest path, which is many r²SCAN relaxations and elastic bands, in our DFT code (127 atoms): 92 s on one H100.", "r²SCAN single points at the full cutoff, on the fine mesh with a search for lower electronic states, and on the coarse mesh, in our DFT code, 6 runs (127 to 128 atoms): 33 to 47 s each on one H100.", "single points in PBEsol, RPBE, optB86b-vdW, in our DFT code, 2 runs (127 to 128 atoms): 13 to 34 s each on one H100.", "a search for single sites' forms with the learned potential PET-OMat-S 1.0, which only proposes structures, 2 runs (127 to 128 atoms): 78 to 288 s each on 4 vCPUs (AMD EPYC).", "r²SCAN relaxations of one site, in our DFT code, 2 runs (127 to 128 atoms): 72 to 174 s each on 8 vCPUs (AMD EPYC, AMD EPYC 9755)."]}